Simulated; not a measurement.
{"formula": "Zn2SnO4", "space_group": "P4_122", "property": "a dopant's or impurity's charge states, levels and formation energy", "of": {"defect": "In on Sn's site"}, "series": ["Guests on Sn's site in Zn2SnO4 (P4_122)", "In on Sn's site in different crystals"], "results": {"r²SCAN": {"method": {"name": "r²SCAN supercell at one k-point, searched from several starting structures in PBEsol, corrected for its size, and set against HSE06's band edges, with the energies of the states that are stable or nearly so from a larger supercell of 280 atoms", "program": "VASP 6.6.1 for the supercells and the alignment of the band edges, and our DFT code for the host's permittivities, gap in HSE06 and competing phases, with our own scripts for the search, the relaxations and the size correction", "known_error": "As it's run here, 23 levels of single acceptors were 0.20 eV from measured ones on average, or 48% of their mean depth, and mostly too deep. It gave no value for 1 more, which may be the harder ones. The tests of the method as it's run here weren't blind: the calculation, and our rules for which values count, were refined after results on those cases had been seen, though nothing was fitted to them. With earlier builds and no larger supercell, a blind test missed our pass mark on 15 acceptors, whose depths were 0.20 eV from measured ones on average (75% of the mean depth), and mostly too large. Localised holes have come out as much as 0.8 eV too deep, which for Zn in Ga₂O₃ was 108% of the measured depth. Formation energies were checked only for 8 interstitial 3d metals in Si, and were 0.43 eV (16%) from measured ones on average, and mostly too low.", "formation_energies": "They are VASP's, all raised by 0.01 eV, which is our DFT code's difference from it on single points at a charge of −1, each with its own elements. That is because VASP's PAW files here are lighter."}, "values": {"host_band_gap_in_HSE06_eV": 3.27, "stable_charges": [1, 0, -1], "transition_levels": [{"charges": "+1/0", "above_valence_band_eV": null, "below_conduction_band_eV": null}, {"charges": "0/-1", "rests_on": "the carrier's orbital in the distorted cell without it, which avoids self-interaction", "above_valence_band_eV": 0.96, "below_conduction_band_eV": 2.31, "kind": "hole localised at the defect"}], "formation_energy_with_fermi_level_at_valence_band_top_eV": {"+1": 1.67, "0": 1.91, "-1": 2.87}, "formation_energy_with_fermi_level_in_mid_gap_eV": 1.23, "growth_for_these_energies": {"favours_the_defect": "most", "chemical_potentials_from_elements_at_0_K_eV": {"In": -2.98, "Sn": -3.41}, "in_equilibrium_with": ["the phases into which the crystal would decompose, in its place", "O₂ gas at 1000 K and 1 bar", "solid In₂O₃ from the Materials Project", "solid SnO₂ from the Materials Project"]}, "unpaired_electrons": {"+1": 0, "0": 1, "-1": 0}, "further_charges_may_be_stable": true}, "bader_charges": {"method": "Bader's partition of r²SCAN's density in our DFT code, on VASP's structures and spins, in units of e. They are usually much smaller than formal charges.", "by_the_cell's_charge": {"+1": {"guest": 1.94, "atom_that_it_replaces": 2.53, "nearest_neighbours": [{"element": "O", "count": 6, "in_the_perfect_crystal": -1.31}]}, "−1": {"guest": 1.95, "atom_that_it_replaces": 2.53, "nearest_neighbours": [{"element": "O", "count": 6, "mean_charge": -1.31, "in_the_perfect_crystal": -1.31}]}}}, "second_code": {"method": "Our DFT code repeated the stable states in r²SCAN as single points on VASP's structures and spins, with its own PAW files and its own energies of the elements. It then searched each for a lower electronic state, with the spin free and the atoms held. The structures, the band edges, any change in a larger supercell and any hydrogen-like estimate are taken from the first calculation, so those aren't checked. For a localised carrier only the closed shell at its structure was repeated, since its energy is taken from that.", "levels_above_valence_band": {"(0/−1)": {"VASP_eV": 0.96, "dft_eV": 0.94, "difference_as_percent_of_the_gap": -0.7}}, "formation_energy_from_the_elements_in_mid_gap": {"VASP_eV": 1.65, "dft_eV": 1.66, "difference_as_percent": 0.9}, "search_by_charge": {"+1": "It found no state more than 0.05 eV lower.", "−1": "It found no state more than 0.05 eV lower."}}}, "HSE06": {"method": {"name": "HSE06 supercell at one k-point, with the atoms relaxed from where r²SCAN left them after a search in PBEsol, and corrected for its size, with r²SCAN's changes of energy in a larger supercell of 280 atoms", "program": "Our DFT code, after the semilocal runs in VASP 6.6.1, with our own scripts for the search, the relaxations and the size correction", "known_error": "As it's run here, 22 levels of single acceptors were 0.12 eV from measured ones on average, or 29% of their mean depth. It gave no value for 2 more, which may be the harder ones. The tests of the method as it's run here weren't blind: the calculation, and our rules for which values count, were refined after results on those cases had been seen, though nothing was fitted to them. It usually binds a localised hole less deeply than the study in r²SCAN does."}, "values": {"host_band_gap_eV": 3.31, "stable_charges": [1, -1], "further_charges_may_be_stable": true, "transition_levels": [{"charges": "+1/-1", "above_valence_band_eV": 0.72, "below_conduction_band_eV": 2.59}]}}, "DD-RSH-CAM": {"method": {"name": "DD-RSH-CAM supercell at one k-point, with the atoms relaxed from where r²SCAN left them after a search in PBEsol, and corrected for its size, with r²SCAN's changes of energy in a larger supercell of 280 atoms", "program": "Our DFT code, after the semilocal runs in VASP 6.6.1, with our own scripts for the search, the relaxations and the size correction", "known_error": "As it's run here, 20 levels of single acceptors were 0.53 eV from measured ones on average, or 122% of their mean depth, and mostly too deep. We count that as a miss. It gave no value for 4 more, which may be the harder ones. The tests of the method as it's run here weren't blind: the calculation, and our rules for which values count, were refined after results on those cases had been seen, though nothing was fitted to them. Localised holes have come out over 1 eV too deep, which for Li in MgO is over 150% of the measured depth."}, "values": {"host_band_gap_eV": 4.78, "stable_charges": [1, 0, -1], "transition_levels": [{"charges": "+1/0", "above_valence_band_eV": 1.72, "below_conduction_band_eV": 3.06}, {"charges": "0/-1", "above_valence_band_eV": 1.9, "below_conduction_band_eV": 2.88}], "capture_of_a_carrier": {"charge_before": 0, "captures": "electron", "zero_phonon_line_eV": 2.88, "relaxation_energy_eV": 1.52, "mean_phonon_energy_meV": 42, "huang_rhys_factor": 36.0, "classical_barrier_to_nonradiative_capture_eV": 0.3, "emission_peak_if_radiative_eV": 1.36, "emission_width_at_300_K_eV": 0.73}, "further_charges_may_be_stable": true}}}, "formation_energy_from_the_elements_in_mid_gap": {"about": "The guest comes from its element at 0 K, and any atom that it replaces returns to its own, so no compound limits their chemical potentials. The Fermi level is in the middle of HSE06's gap, and each method has its own lowest charge there. The elements have r²SCAN's structures and magnetic orders in each method, but for weak moments and moves worth under 0.05 eV, and any change that r²SCAN found in a larger supercell is added in each. Unless it's noted otherwise, the r²SCAN and rev-vdW-DF2 values are VASP's, shifted by our DFT code's difference from it on single points in r²SCAN. The HSE06 value comes from the same code and supercells as its levels, with no dispersion forces. The rev-vdW-DF2 value comes from single points in VASP on r²SCAN's structures and spins, at each charge within 0.5 eV of the lowest in r²SCAN. HSE06's and rev-vdW-DF2's formation energies haven't been checked against measurements.", "r²SCAN": {"program": "VASP, shifted towards our DFT code", "charge": -1, "energy_eV": 1.66}, "HSE06": {"program": "our DFT code", "charge": -1, "energy_eV": 1.79, "by_charge_with_fermi_level_at_valence_band_top_eV": {"+1": 2.01, "−1": 3.45}}, "rev-vdW-DF2": {"program": "VASP, shifted towards our DFT code", "charge": -1, "energy_eV": 1.83}, "agreement": {"on_the_sign": "they agree", "spread_eV": 0.17, "spread_as_percent_of_the_mean_size": 10}}, "explaining_quantities": {"about": "These are for the first supercell, and the charges that came out stable, except those whose energy is only an estimate. Each functional relaxes from the last one's structure, and stops once it's predicted to gain under 8 meV more (16 in r²SCAN, after its first step), so distances may be a few hundredths of an Å off its own minimum, or still the last one's. One k-point can split bonds that should be equal, by as much as 6% for a soft centre in a narrow gap, and so a splitting of that size doesn't show a real distortion. A guest's move off its site may be false too. Orbitals are Kohn–Sham ones at the supercell's one k-point, which misses the band edges, and count from that functional's own valence-band top with no correction for the cell's charge, so they aren't transition levels. The nearest atoms needn't all be bonded.", "host_band_edges_on_r²SCAN's_structure_with_the_mean_potentials_aligned": {"r²SCAN": {"valence_band_top_eV": 0.0, "conduction_band_bottom_eV": 2.01}, "HSE06": {"valence_band_top_eV": -0.96, "conduction_band_bottom_eV": 2.31}}, "host_static_permittivity_in_r²SCAN_principal_values": [10.9, 10.9, 10.9], "r²SCAN": {"moments_and_shares": "within VASP's atomic spheres", "nearest_atoms_of_the_replaced_atom_Å": {"O": [2.04, 2.04, 2.11, 2.11]}, "by_charge": {"+1": {"nearest_atoms_Å": {"O": [2.09, 2.09, 2.13, 2.13, 2.19, 2.19]}, "guest_off_its_site_Å": 0.31, "largest_move_of_a_host_atom_Å": 0.81, "the_cell's_moment_μB": 0, "highest_filled_orbital": {"eV": -0.04, "percent_on_the_guest": 0}, "lowest_empty_orbital": {"eV": 2.65, "percent_on_the_guest": 2}}, "0": {"nearest_atoms_Å": {"O": [2.11, 2.15, 2.17, 2.18, 2.19, 2.19]}, "guest_off_its_site_Å": 0.01, "largest_move_of_a_host_atom_Å": 0.17, "percent_of_the_trapped_carrier_on_the_guest": 1}, "-1": {"nearest_atoms_Å": {"O": [2.1, 2.1, 2.16, 2.16, 2.2, 2.2]}, "guest_off_its_site_Å": 0.04, "largest_move_of_a_host_atom_Å": 0.09, "the_cell's_moment_μB": 0, "highest_filled_orbital": {"eV": 0.21, "percent_on_the_guest": 2}, "lowest_empty_orbital": {"eV": 2.8, "percent_on_the_guest": 1}}}}, "HSE06": {"moments_and_shares": "Hirshfeld's and Voronoi's, in our DFT code", "nearest_atoms_of_the_replaced_atom_Å": {"O": [2.03, 2.03, 2.07, 2.07, 2.1, 2.1]}, "by_charge": {"+1": {"nearest_atoms_Å": {"O": [2.12, 2.12, 2.18, 2.18]}, "guest_off_its_site_Å": 0.28, "largest_move_of_a_host_atom_Å": 0.84, "the_cell's_moment_μB": 0, "highest_filled_orbital": {"eV": -0.01, "percent_on_the_guest": 0}, "lowest_empty_orbital": {"eV": 3.95, "percent_on_the_guest": 1}}, "-1": {"nearest_atoms_Å": {"O": [2.11, 2.11, 2.16, 2.16, 2.2, 2.2]}, "guest_off_its_site_Å": 0.03, "largest_move_of_a_host_atom_Å": 0.11, "the_cell's_moment_μB": 0, "highest_filled_orbital": {"eV": 0.24, "percent_on_the_guest": 2}, "lowest_empty_orbital": {"eV": 4.1, "percent_on_the_guest": 1}}}}, "DD-RSH-CAM": {"moments_and_shares": "Hirshfeld's and Voronoi's, in our DFT code", "nearest_atoms_of_the_replaced_atom_Å": {"O": [2.01, 2.02, 2.06, 2.06, 2.09, 2.09]}, "by_charge": {"+1": {"nearest_atoms_Å": {"O": [2.07, 2.07, 2.11, 2.11, 2.16, 2.16]}, "guest_off_its_site_Å": 0.27, "largest_move_of_a_host_atom_Å": 0.85, "the_cell's_moment_μB": 0, "highest_filled_orbital": {"eV": -0.01, "percent_on_the_guest": 0}, "lowest_empty_orbital": {"eV": 5.44, "percent_on_the_guest": 1}}, "0": {"nearest_atoms_Å": {"O": [2.13, 2.14, 2.14, 2.17, 2.23]}, "guest_off_its_site_Å": 0.06, "largest_move_of_a_host_atom_Å": 0.25, "the_cell's_moment_μB": 1, "moment_on_the_guest_μB": 0.01, "highest_filled_orbital": {"eV": 0.12, "percent_on_the_guest": 2}, "lowest_empty_orbital": {"eV": 3.99, "percent_on_the_guest": 1}}, "-1": {"nearest_atoms_Å": {"O": [2.09, 2.09, 2.14, 2.14, 2.19, 2.19]}, "guest_off_its_site_Å": 0.03, "largest_move_of_a_host_atom_Å": 0.1, "the_cell's_moment_μB": 0, "highest_filled_orbital": {"eV": 0.31, "percent_on_the_guest": 2}, "lowest_empty_orbital": {"eV": 5.6, "percent_on_the_guest": 1}}}}}, "structure": {"host": {"relaxed_in": "r²SCAN", "relaxed_by": "our DFT code", "cell": {"a": 6.133, "c": 8.615}, "sites": [["Zn", "4a", 0, 0.225, 0], ["Zn", "4c", 0.2538, 0.2538, 0.375], ["Sn", "4b", 0.5, 0.2339, 0], ["O", "8d", 0.0103, 0.2554, 0.7561], ["O", "8d", 0.2574, 0.4776, 0.9901]], "starting_structure": "a calculated one from the Alexandria database"}, "defect_in_r²SCAN": {"supercell_vectors_Å": [[6.133, 6.133, -8.615], [6.133, -6.133, -8.615], [-6.133, 6.133, -8.615]], "the_16_nearest_atoms_from_the_guest_by_charge_Å": {"+1": [["O", -1.65, 1.28, -0.13], ["O", 1.65, 1.28, 0.13], ["O", 0.18, -0.13, 2.12], ["O", -0.18, -0.13, -2.12], ["O", -0.78, -2.05, -0.03], ["O", 0.78, -2.05, 0.03], ["Sn", 1.66, 1.35, 2.22], ["Sn", -1.66, 1.35, -2.22], ["Zn", -3.15, -0.16, -0.07], ["Zn", 3.15, -0.16, 0.07], ["Zn", 1.54, -1.72, 2.18], ["Zn", -1.54, -1.72, -2.19], ["Zn", 1.53, 2.88, -1.11], ["Zn", -1.52, 2.88, 1.11], ["Zn", -1.49, -0.19, 3.24], ["Zn", 1.49, -0.19, -3.24]], "0": [["O", -1.55, -1.43, -0.07], ["O", -0.16, 0.15, -2.14], ["O", 1.61, -1.45, 0.18], ["O", -1.55, 1.54, -0.08], ["O", 1.57, 1.52, 0.11], ["O", 0.24, 0.07, 2.17], ["Zn", -3.03, -0.06, 0.01], ["Zn", -1.67, -1.42, -2.13], ["Zn", 1.64, -1.41, 2.17], ["Zn", 3.08, -0.01, 0.02], ["Sn", -1.62, 1.63, -2.14], ["Sn", 1.67, 1.64, 2.16], ["Zn", -1.53, -2.99, 1.06], ["Zn", 1.53, -3.02, -1.05], ["Zn", 1.49, 0.14, -3.22], ["Zn", -1.48, 0.12, 3.25]], "-1": [["O", -1.57, -1.39, -0.08], ["O", 1.57, -1.39, 0.08], ["O", 0.17, 0.18, 2.14], ["O", -0.17, 0.18, -2.14], ["O", -1.55, 1.56, -0.1], ["O", 1.55, 1.56, 0.1], ["Zn", -3.04, -0.02, 0.0], ["Zn", 3.04, -0.02, 0.0], ["Zn", -1.67, -1.38, -2.14], ["Zn", 1.67, -1.38, 2.14], ["Sn", 1.63, 1.66, 2.15], ["Sn", -1.63, 1.66, -2.15], ["Zn", 1.52, -2.95, -1.07], ["Zn", -1.52, -2.95, 1.06], ["Zn", -1.48, 0.17, 3.22], ["Zn", 1.48, 0.17, -3.22]]}}}, "notes": {"on all the methods": ["Charges from +1 to −1 were calculated, in a supercell of 112 atoms whose images lie 12.2 Å apart. There, at one mean-value k-point, away from Γ, VASP relaxed 34 defect structures with PBEsol, and then, with r²SCAN, the best at each charge that the defect held. A relaxation stops, often at its first step in the second functional, once it is predicted to gain under 4 meV more in the first or 8 meV in the second (16 after its first step), and that gain is counted. One that runs out of steps may have up to 50 meV left. The size correction (after Kumagai and Oba) uses a static permittivity of 10.9. Of the structures in PBEsol, 16 began from random distortions, at charges of +1 and −1, and twelve of these came to no usable end. Where PBEsol left other forms near the best there, the lowest few were relaxed in r²SCAN too. That stage found no clearly lower state that is counted.", "This In has no valence electron left to give once the defect's charge is −1, so at +1 the further holes are on the host's atoms.", "Only the nearest neighbours are listed, so longer bonds may be left out.", "Every value leaves out spin–orbit coupling, which in r²SCAN hardly changes the host's gap.", "The host was relaxed with its symmetry kept. On a coarser k-mesh that both codes took, VASP's gap with the supercell's PAW files differs from our DFT code's in HSE06 by −0.052 eV (−1.6%), and in DD-RSH-CAM by −0.070 eV (−1.5%). The conduction-band bottom is set by our DFT code's gap, so depths below it from VASP's cells would change by as much against VASP's own.", "DD-RSH-CAM's share of exact exchange comes from the electronic permittivity in r²SCAN, and wasn't made self-consistent. Fitted to the screening in the random-phase approximation on r²SCAN's bands, its inverse range is 1.46 Å⁻¹.", "The search can still miss a lower structure. In 91 settled defects of a random sample, twelve further random starting structures at each charge that they held lowered the least energy at some Fermi level by over 0.1 eV in 11, in r²SCAN's first supercell. The median of those falls was 0.4 eV (17% of the gap), and the largest 1.9 eV. Counting unstable charges too, 27 of 424 states fell by over 0.1 eV. This record's values include no such further random structures.", "To scale any error here, 0.1 eV is 3.1% of this crystal's gap in HSE06. The tests and other runs of ours that the methods' notes cite mostly used earlier builds of the programs."], "on r²SCAN": ["Aligned by the mean electrostatic potential, HSE06's valence-band top lies 0.96 eV below r²SCAN's, and its conduction-band bottom 0.30 eV above r²SCAN's, whose gap is 2.01 eV with the supercell's settings. Unless it is said below, a deep level stays put while those edges move, so its depth changes by that edge's shift.", "With r²SCAN, VASP also relaxed the states that are stable or nearly so in a larger supercell, of 280 atoms whose images lie 16.2 Å apart, and corrected them likewise. That changed their energies by −0.01 eV at +1, +0.03 eV at 0 with the hole trapped, +0.06 eV at 0 with the hole trapped in another way and −0.02 eV at −1. The results include those changes, while the structures and the relaxation that follows a capture are the first cell's. Any other charge takes the change of the nearest one that was repeated without a trapped carrier. Counting from the valence-band top, the first cell alone gave (+1/0) unsettled at 0.20 eV; (0/−1) at 1.01 eV.", "The level (+1/0) isn't settled, since if the localised hole comes out too deep, it comes out too near the valence band. The crossing (+1/−1) doesn't depend on that, and lies 0.60 eV above the valence-band top. At the level (0/−1) the hole is localised on and around one Zn (one with 6 O neighbours). Its energy is taken from the orbital that it empties, in the distorted cell with that orbital filled, since r²SCAN would spread it out, and moves with the valence-band top from r²SCAN to HSE06.", "At a charge of −1, it has 6 O at 2.10 to 2.20 Å, where Sn had 6 O at 2.03 to 2.11 Å. At a charge of +1, it has 6 O at 2.09 to 2.19 Å, where Sn had 6 O at 2.03 to 2.11 Å, and lies 0.3 Å off the site, and 2 O atoms have moved 0.8 Å off their sites, and two O have formed a bond of 1.56 Å. At a charge of 0 the defect has the localised hole. 31% of its orbital is on one Zn, with 54% in all on four O nearby. The Zn's 6 bonds to O, of 2.06 to 2.23 Å, change by between −0.12 and +0.02 Å.", "These energies put the crystal 7 meV per atom above its competing phases of other formulas, which is within the functional's error, so it is taken as level with them, which narrows the chemical potentials' range or fixes them.", "The following capture's numbers are only for information, and aren't settled, since the carrier is loosely trapped, and in an earlier test in GaN such a one's emission came out 0.8 eV too low, or 23% of its gap. At a charge of 0 the defect can capture an electron from the conduction-band bottom, which frees 2.31 eV. The atoms then move, by 1.5 amu^½ Å in mass-weighted distance, and give 0.65 eV to phonons, so the emission peaks at 1.66 eV. Of that relaxation, 0.25 eV is the correction for the cell's size, mostly for the ions' polarisation beyond it. The motion and its forces are only those within the cell. By the forces that set off that motion, the phonons' mean energy is 62 meV, and so the Huang–Rhys factor is 11. That makes the band 0.47 eV wide at half its height in the cold, and 0.52 eV at 300 K. The two states' parabolas cross 1.1 eV up, which is the classical barrier to capture without light. Any error in HSE06's gap passes into these energies.", "By this method a hole also traps itself in the perfect crystal, by 0.42 eV, so no more than the rest of its depth binds it to the defect.", "These numbers aren't settled, and are only for information. Counted from the valence-band top, the runs put the level (+1/0) at 0.24 eV.", "O₂ is taken as no richer than at 1000 K and 1 bar, and all else is at 0 K. With the Fermi level less than 0.40 eV below the conduction-band bottom its energy is below zero, so it would form until it had pushed the Fermi level back.", "In GaN, two holes that spread as far over their neighbours as this one still came out about 0.2 eV too deep, or 6% of its gap, in the larger supercell. HSE06 often makes so wide a gap too narrow, by a few tenths of an eV or, in the widest, by over 2 eV, so levels may lie further from one edge or both than is given, and one just inside the true gap may be missed. The edges' error also passes into the formation energies of charged states, and of those with a shallow or localised carrier.", "The search didn't go past a charge of +1, at which two O are bonded to each other. Such a state can often take a further hole, so a higher charge may be stable.", "The chemical potentials rest on energies at 0 K in r²SCAN, by our DFT code, of the elements, the host and any competing phases, each relaxed within its symmetry and searched for lower magnetic states in small cells. Those phases were picked from lists of known and predicted crystals by earlier calculations and learned potentials' estimates, so one may have been missed. Unmeasured cells that seem to be only the host with a little of the guest weren't counted.", "Between the charges +1 and −1 this In's Bader charge changes by only 0.01 e, so the carriers that make that difference probably lie mostly on the host's atoms."], "on HSE06": ["Our DFT code then relaxed the perfect cell and three of the defect's structures in HSE06, on the same lattice. The perfect cell's atoms moved by up to 0.02 Å, which gained 0.13 eV, and the defect's structures were given the same moves beforehand. The valence-band top and the gap of 3.31 eV are HSE06's by our DFT code for the crystal's own cell, whose atoms were relaxed likewise, but on a k-mesh and with its symmetry kept. That widened the gap by 0.04 eV.", "At each structure's end our DFT code searched for a lower electronic state, with the net spin free. The atoms were held in that search, so it can miss a state that is lower only once they have moved. For the states that count it found none more than 0.03 eV lower.", "With r²SCAN, VASP also relaxed the states that are stable or nearly so in a larger supercell, of 280 atoms whose images lie 16.2 Å apart, and corrected them likewise. That changed their energies by −0.01 eV at +1, +0.03 eV at 0 and −0.02 eV at −1. HSE06 wasn't run in that cell, and its energies at those charges are given the same changes. Any other charge takes the change of the nearest one that was repeated without a trapped carrier. Where its own hole is spread and not trapped, that state takes the change of the one without it.", "As the Fermi level rises through the gap, the defect's charge goes from +1 to −1. (+1/−1) lies 0.72 eV above the valence-band top and 2.59 eV below the conduction-band bottom. It takes more than one electron at once, but there the charge 0 lies 0.10 eV higher, so near that a negative U isn't shown.", "Counting from the valence-band top, the study from r²SCAN's energies, in HSE06's gap of 3.27 eV on r²SCAN's structure, has (+1/0) unsettled at 0.24 eV; (0/−1) at 0.96 eV. That study's energy at a charge of 0 isn't plain r²SCAN's, whose self-interaction tends to spread a carrier. The trapped hole's energy is taken from its orbital, as calculated in the same structure without that carrier.", "At a charge of −1, it has 6 O at 2.11 to 2.20 Å, where Sn had 6 O at 2.02 to 2.10 Å.", "The defect's own relaxation in HSE06 gained 0.03 eV at +1, 0.10 eV at 0 and 0.02 eV at −1. With self-interaction taken out, the study in r²SCAN traps a hole 0.96 eV from the valence-band top, at a charge of 0. Methods can differ by half an eV or more on such a carrier, even on one structure.", "The following capture's numbers are only for information, and aren't settled, since one of its two states isn't counted as stable. At a charge of 0 the defect can capture an electron from the conduction-band bottom, which frees 2.69 eV. The atoms then move, by 2.6 amu^½ Å in mass-weighted distance, and give 0.97 eV to phonons, so the emission peaks at 1.72 eV. Of that relaxation, 0.28 eV is the correction for the cell's size, mostly for the ions' polarisation beyond it. The motion and its forces are only those within the cell. By the forces that set off that motion, the phonons' mean energy is 47 meV, and so the Huang–Rhys factor is 21. That makes the band 0.50 eV wide at half its height in the cold, and 0.59 eV at 300 K. The two states' parabolas cross 0.76 eV up, which is the classical barrier to capture without light. Any error in HSE06's gap passes into these energies. This capture is at the level (0/−1), 0.62 eV above the valence-band top and 2.69 eV below the conduction-band bottom. That isn't among the levels above, since the state at a charge of 0 misses being stable by 0.10 eV where it comes nearest. In that state, with one unpaired electron and 72% of the atoms' spin on one O, it has 6 O at 2.09 to 2.21 Å, where Sn had 6 O at 2.02 to 2.10 Å.", "HSE06 often makes so wide a gap too narrow, by a few tenths of an eV or, in the widest, by over 2 eV, so levels may lie further from one edge or both than is given, and one just inside the true gap may be missed."], "on DD-RSH-CAM": ["Our DFT code then relaxed the perfect cell and three of the defect's structures in DD-RSH-CAM, on the same lattice. The perfect cell's atoms moved by up to 0.04 Å, which gained 0.55 eV, and the defect's structures were given the same moves beforehand. The valence-band top and the gap of 4.78 eV are DD-RSH-CAM's by our DFT code for the crystal's own cell, whose atoms were relaxed likewise, but on a k-mesh and with its symmetry kept. That widened the gap by 0.08 eV. DD-RSH-CAM's share of exact exchange falls from 100% at short range to 24% at long range, which is the inverse of the crystal's electronic permittivity, and is half way between at 0.3 Å.", "At each structure's end our DFT code searched for a lower electronic state, with the net spin free. The atoms were held in that search, so it can miss a state that is lower only once they have moved. For the states that count it found none more than 0.03 eV lower.", "With r²SCAN, VASP also relaxed the states that are stable or nearly so in a larger supercell, of 280 atoms whose images lie 16.2 Å apart, and corrected them likewise. That changed their energies by −0.01 eV at +1, +0.03 eV at 0 and −0.02 eV at −1. DD-RSH-CAM wasn't run in that cell, and its energies at those charges are given the same changes. Any other charge takes the change of the nearest one that was repeated without a trapped carrier. Where its own hole is spread and not trapped, that state takes the change of the one without it.", "As the Fermi level rises through the gap, the defect's charge goes from +1 to 0, then −1. (+1/0) lies 1.72 eV above the valence-band top and 3.06 eV below the conduction-band bottom. (0/−1) lies 1.90 eV above the valence-band top and 2.88 eV below the conduction-band bottom.", "Counting from the valence-band top, the study from r²SCAN's energies, in HSE06's gap of 3.3 eV, has (+1/0) unsettled at 0.24 eV; (0/−1) at 0.96 eV. That puts (0/−1) 2.31 eV below HSE06's conduction-band bottom. That study's energy at a charge of 0 isn't plain r²SCAN's, whose self-interaction tends to spread a carrier. The trapped hole's energy is taken from its orbital, as calculated in the same structure without that carrier.", "At a charge of −1, it has 6 O at 2.09 to 2.19 Å, where Sn had 6 O at 2.01 to 2.09 Å. At a charge of +1, it has 6 O at 2.07 to 2.16 Å, where Sn had 6 O at 2.01 to 2.09 Å, and lies 0.3 Å off the site, and 2 O atoms have moved 0.8 Å off their sites, and two O have formed a bond of 1.48 Å.", "The defect's own relaxation in DD-RSH-CAM gained 0.07 eV at +1, 0.67 eV at 0 and 0.02 eV at −1. With self-interaction taken out, the study in r²SCAN traps a hole 0.96 eV from the valence-band top, at a charge of 0. Methods can differ by half an eV or more on such a carrier, even on one structure.", "At a charge of 0 the defect can capture an electron from the conduction-band bottom, which frees 2.88 eV. The atoms then move, by 3.7 amu^½ Å in mass-weighted distance, and give 1.52 eV to phonons, so the emission peaks at 1.36 eV. Of that relaxation, 0.29 eV is the correction for the cell's size, mostly for the ions' polarisation beyond it. The motion and its forces are only those within the cell. By the forces that set off that motion, the phonons' mean energy is 42 meV, and so the Huang–Rhys factor is 36. That makes the band 0.60 eV wide at half its height in the cold, and 0.73 eV at 300 K. The two states' parabolas cross 0.30 eV up, which is the classical barrier to capture without light. Any error in DD-RSH-CAM's gap passes into these energies. Stiff modes rule the phonons' mean energy, so the Huang–Rhys factor is a lower bound. This hybrid's light, as it's calculated here, wasn't checked against measurement.", "The charge 0 is stable by only 0.09 eV, which is within this method's error, so it may not be stable at all. In the study in r²SCAN, the last hole at a charge of +1 is bound hardly more deeply, if at all, than one that traps itself in the perfect crystal, which gains 0.42 eV with its self-interaction avoided. So it may belong or pass to the host, and that charge may not be stable. In our tests on oxides of Zn, Cd or main-group metals, DD-RSH-CAM's gap was usually wider than the measured one, in nine of them by 0.7 eV on average. So this gap may be too wide, and levels may lie nearer one edge or both than is given.", "The search didn't go past a charge of +1, at which two O are bonded to each other. Such a state can often take a further hole, so a higher charge may be stable.", "The search can miss holes that are trapped on separate anions, and the hybrid was given a further start for them only where its notes say so, on one choice of atoms. So a state with several holes may lie lower than any here, by some tenths of an eV or more, which would move or add levels on the valence band's side."]}, "run_times": ["HSE06 single point, with a search for lower states, in our DFT code (112 atoms): 18 s on one H100.", "HSE06 relaxation, with a search for lower states, in our DFT code (112 atoms): 21 s on one H200.", "HSE06 band edges of the host in our DFT code (28 atoms): 30 s on 16 vCPUs (AMD EPYC).", "HSE06 relaxation of the host's own cell in our DFT code (28 atoms): 87 s on 8 vCPUs (AMD EPYC).", "HSE06 band edges of the host in our DFT code (28 atoms): 61 s on 8 vCPUs (AMD EPYC).", "HSE06 relaxation, with a search for lower states, in our DFT code, 3 runs (112 atoms): 505 to 5,297 s each on 16 vCPUs (AMD EPYC, Intel Xeon).", "DD-RSH-CAM single point, with a search for lower states, in our DFT code, 2 runs (112 atoms): 419 to 453 s each on 16 vCPUs (AMD EPYC, Intel Xeon).", "DD-RSH-CAM relaxation, with a search for lower states, in our DFT code, 4 runs (112 atoms): 544 to 4,055 s each on 16 vCPUs (AMD EPYC, Intel Xeon).", "DD-RSH-CAM band edges of the host in our DFT code (28 atoms): 41 s on 16 vCPUs (AMD EPYC).", "DD-RSH-CAM relaxation of the host's own cell in our DFT code (28 atoms): 169 s on 8 vCPUs (Intel Xeon).", "DD-RSH-CAM band edges of the host in our DFT code (28 atoms): 123 s on 8 vCPUs (AMD EPYC).", "HSE06 single point, with a search for lower states, in our DFT code (112 atoms): 171 s on 16 vCPUs (AMD EPYC).", "HSE06 single point of a reference in our DFT code, 2 runs (1 to 2 atoms): 22 to 26 s each on 8 vCPUs (AMD EPYC).", "r²SCAN single point, with a search for lower states, in our DFT code, 4 runs (112 atoms): 63 to 99 s each on 16 vCPUs (AMD EPYC, Intel Xeon).", "r²SCAN single point of a reference in our DFT code, 2 runs (1 to 2 atoms): 3 to 4 s each on 8 vCPUs (AMD EPYC)."]}